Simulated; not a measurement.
{"formula": "C12H25NO13", "space_group": "P1", "property": "relaxed structure and formation energy", "method": {"name": "r²SCAN+rVV10", "program": "dft", "known_error": "On molecular and organic crystals with hydrogen in our tests, none with a Hubbard U, it put 14 formation energies 0.1 eV per atom below their measured enthalpies, and made volumes 5% too small, on average. Its competing phases and elements may have used any of our builds. Put on one zero, their energies agreed within 0.13 meV per atom in nine of ten, but about one magnetic run in fifty ended in another state."}, "notes": ["The hull is built from a list of measured and predicted phases of these elements, in the same method. Most of those were relaxed by a learned potential and then loosely by DFT, which in a few left the potential's cell as it was.", "The formation energy leaves out zero-point energy, which matters with so much hydrogen, and in our tests those of compounds rich in N–H bonds lay 0.06 to 0.19 eV per atom below their measured enthalpies.", "The cohesive energy is relative to free atoms, and not to free molecules.", "An organic compound can lie far above the hull and still keep, since its bonds change only over high barriers.", "The groups are judged by their atoms' distances, and leave out bonds to metals.", "A label such as C1 counts that element's sites, in the structure's order.", "The formation energy is relative to graphite, H₂ molecules, O₂ molecules and N₂ molecules.", "Our list of phases has no other structure of this formula, so none was compared.", "In a crystal of molecules, the gap in r²SCAN+rVV10 was typically 35 to 45% narrower than by G₀W₀ in our tests."], "values": {"formation_energy_eV_per_atom": -0.624, "energy_above_hull_meV_per_atom": 193, "cohesive_energy_eV_per_atom": 4.4, "band_gap_eV": 5.01, "gap_is_direct": false, "least_direct_gap_eV": 5.04, "density_g_per_cm3": 1.66, "volume_Å3_per_atom": 7.66, "magnetic_order": "none", "covalent_groups_of_non_metals_per_formula_unit": {"C12H21NO11": 1, "H2O": 2}, "dimensions_of_bonding": 0, "is_polar": true, "nearest_neighbours_Å": {"H–O": 0.97, "H–N": 1.02, "C–H": 1.09, "C–O": 1.24}, "neighbours": {"C1, C5, C6, C8, C9, C10 and C11": "1 H at 1.09 to 1.10 Å, 1 O at 1.41 to 1.44 Å and 2 C at 1.51 to 1.56 Å", "C2": "1 O at 1.24 Å, 1 N at 1.32 Å (O–C–N 125°) and 1 C at 1.52 Å", "C3 and C7": "2 H at 1.09 to 1.10 Å (108° apart), 1 O at 1.41 to 1.43 Å and 1 C at 1.51 to 1.53 Å (O–C–C 111 to 114°)", "C4": "2 O at 1.41 and 1.43 Å and 2 C at 1.53 and 1.56 Å", "C12": "1 H at 1.09 Å, 2 O at 1.40 and 1.42 Å and 1 C at 1.53 Å", "H1, H2, H7, H10, H11, H12, H13, H14, H18, H20, H23 and H25": "1 C at 1.09 to 1.10 Å", "H3, H8 and H15": "1 O at 0.97 to 0.98 Å, facing 1 O at 1.79 to 1.86 Å (O–H···O 160 to 175°)", "H4": "1 N at 1.02 Å, facing 1 O at 1.87 Å (N–H···O 172°)", "H5, H16, H17, H19, H21, H22 and H24": "1 O at 0.97 to 1.00 Å, facing 1 O at 1.61 to 1.74 Å (O–H···O 165 to 173°)", "H6": "1 N at 1.02 Å, facing 1 O at 2.21 Å (N–H···O 152°)", "H9": "1 O at 0.97 Å, facing 1 O at 2.10 Å (O–H···O 169°)", "O1, O3 and O11": "2 C at 1.40 to 1.44 Å (109 to 117° apart)", "O2, O4, O6, O7, O8, O9 and O12": "1 H at 0.97 to 1.00 Å and 1 C at 1.41 to 1.43 Å", "O5 and O13": "2 H at 0.97 to 0.99 Å (106 to 109° apart)", "O10": "1 C at 1.24 Å", "N": "2 H at 1.02 Å (120° apart) and 1 C at 1.32 Å"}, "lowest_mixture_of_other_formulas": [{"formula": "H2O", "space_group": "R-3", "share_of_atoms": 0.588, "formation_energy_eV_per_atom": -1.067, "structure_is_from": "the Materials Project"}, {"formula": "C", "share_of_atoms": 0.216}, {"formula": "NH4HCO3", "space_group": "Pccn", "share_of_atoms": 0.196, "formation_energy_eV_per_atom": -0.965, "structure_is_from": "the Materials Project"}], "energy_above_that_mixture_meV_per_atom": 193}, "structure": {"cell": {"a": 6.841, "b": 7.597, "c": 8.575, "alpha": 79, "beta": 72.21, "gamma": 67.59}, "sites": [["C", "1a", 0, 0, 0], ["C", "1a", 0.0145, 0.7992, 0.0746], ["C", "1a", 0.1044, 0.3586, 0.4402], ["C", "1a", 0.2043, 0.1994, 0.5612], ["C", "1a", 0.4251, 0.9042, 0.458], ["C", "1a", 0.4465, 0.1691, 0.5489], ["C", "1a", 0.4449, 0.6972, 0.4767], ["C", "1a", 0.5571, 0.9538, 0.5456], ["C", "1a", 0.7238, 0.3662, 0.8964], ["C", "1a", 0.815, 0.3489, 0.0424], ["C", "1a", 0.8583, 0.1471, 0.1261], ["C", "1a", 0.8808, 0.2147, 0.7789], ["H", "1a", 0.1138, 0.4925, 0.4612], ["H", "1a", 0.1625, 0.0105, 0.9543], ["H", "1a", 0.158, 0.2338, 0.2468], ["H", "1a", 0.2224, 0.5513, 0.1589], ["H", "1a", 0.2296, 0.6627, 0.6824], ["H", "1a", 0.3305, 0.7362, 0.0754], ["H", "1a", 0.3417, 0.679, 0.4099], ["H", "1a", 0.4409, 0.3696, 0.6662], ["H", "1a", 0.4869, 0.0556, 0.9029], ["H", "1a", 0.4749, 0.944, 0.3255], ["H", "1a", 0.5131, 0.2393, 0.4315], ["H", "1a", 0.531, 0.8908, 0.6733], ["H", "1a", 0.6143, 0.6144, 0.4204], ["H", "1a", 0.5682, 0.3397, 0.9423], ["H", "1a", 0.614, 0.9085, 0.0215], ["H", "1a", 0.5742, 0.5857, 0.7595], ["H", "1a", 0.7313, 0.5756, 0.1511], ["H", "1a", 0.6997, 0.1267, 0.1799], ["H", "1a", 0.8646, 0.835, 0.5505], ["H", "1a", 0.8142, 0.215, 0.6784], ["H", "1a", 0.8746, 0.6595, 0.766], ["H", "1a", 0.9122, 0.0413, 0.3404], ["H", "1a", 0.9313, 0.3775, 0.4621], ["H", "1a", 0.9264, 0.8451, 0.776], ["H", "1a", 0.9706, 0.376, 0.9973], ["O", "1a", 0.0825, 0.2422, 0.7234], ["O", "1a", 0.2188, 0.3172, 0.2761], ["O", "1a", 0.204, 0.0232, 0.526], ["O", "1a", 0.3922, 0.6201, 0.6439], ["O", "1a", 0.4699, 0.9677, 0.9998], ["O", "1a", 0.4788, 0.2305, 0.6811], ["O", "1a", 0.6654, 0.4804, 0.1568], ["O", "1a", 0.6891, 0.5525, 0.8171], ["O", "1a", 0.7828, 0.8925, 0.4654], ["O", "1a", 0.8522, 0.7504, 0.1014], ["O", "1a", 0.9011, 0.0326, 0.8672], ["O", "1a", 0.9651, 0.1256, 0.2491], ["O", "1a", 0.9682, 0.737, 0.7106], ["N", "1a", 0.2033, 0.6877, 0.1064]], "relaxed_in": "r²SCAN+rVV10", "before_relaxation": {"source": "a measured one from the Crystallography Open Database", "space_group": "P1", "cell": {"a": 6.914, "b": 7.72, "c": 8.738, "alpha": 79.47, "beta": 73.03, "gamma": 67.11}, "sites": [["C", "1a", 0, 0, 0], ["C", "1a", 0.0079, 0.8033, 0.0752], ["C", "1a", 0.0897, 0.3607, 0.4506], ["C", "1a", 0.2023, 0.1983, 0.5603], ["C", "1a", 0.427, 0.9102, 0.4526], ["C", "1a", 0.4405, 0.1727, 0.5435], ["C", "1a", 0.4496, 0.7052, 0.4682], ["C", "1a", 0.5552, 0.96, 0.5415], ["C", "1a", 0.7343, 0.361, 0.8885], ["C", "1a", 0.822, 0.3473, 0.0336], ["C", "1a", 0.8571, 0.1507, 0.1193], ["C", "1a", 0.889, 0.2064, 0.7769], ["H", "1a", 0.0926, 0.4802, 0.468], ["H", "1a", 0.1465, 0.004, 0.9629], ["H", "1a", 0.1584, 0.2675, 0.2619], ["H", "1a", 0.1907, 0.583, 0.1646], ["H", "1a", 0.2694, 0.6632, 0.662], ["H", "1a", 0.3209, 0.7186, 0.077], ["H", "1a", 0.3513, 0.6883, 0.4175], ["H", "1a", 0.4429, 0.3532, 0.6597], ["H", "1a", 0.4655, 0.0693, 0.9093], ["H", "1a", 0.4676, 0.9504, 0.3385], ["H", "1a", 0.4955, 0.2335, 0.4405], ["H", "1a", 0.5367, 0.901, 0.6515], ["H", "1a", 0.5967, 0.6266, 0.4207], ["H", "1a", 0.5979, 0.3495, 0.9238], ["H", "1a", 0.6195, 0.9223, 0.0003], ["H", "1a", 0.66, 0.5507, 0.727], ["H", "1a", 0.7142, 0.56, 0.1276], ["H", "1a", 0.7172, 0.1349, 0.1658], ["H", "1a", 0.8331, 0.8606, 0.5267], ["H", "1a", 0.8428, 0.2057, 0.6833], ["H", "1a", 0.8786, 0.6689, 0.7794], ["H", "1a", 0.9146, 0.0729, 0.3105], ["H", "1a", 0.9409, 0.3733, 0.4629], ["H", "1a", 0.945, 0.8231, 0.7606], ["H", "1a", 0.9599, 0.3682, 0.9977], ["O", "1a", 0.0905, 0.2291, 0.7232], ["O", "1a", 0.1957, 0.3299, 0.287], ["O", "1a", 0.2061, 0.0261, 0.5186], ["O", "1a", 0.4019, 0.6282, 0.6308], ["O", "1a", 0.4678, 0.9791, 0.986], ["O", "1a", 0.4778, 0.2394, 0.6688], ["O", "1a", 0.6721, 0.4831, 0.1409], ["O", "1a", 0.7069, 0.5426, 0.8051], ["O", "1a", 0.7782, 0.9034, 0.4628], ["O", "1a", 0.8471, 0.7601, 0.0993], ["O", "1a", 0.9081, 0.0286, 0.8658], ["O", "1a", 0.9612, 0.1299, 0.2427], ["O", "1a", 0.9734, 0.7359, 0.7058], ["N", "1a", 0.1935, 0.689, 0.1099]]}}, "measured": ["The calculation began from the structure of COD 1551582 (Fujimoto et al., X-ray Structure Analysis Online, 2017, doi:10.2116/xraystruct.33.63)."], "notes_on_the_results": {"notes": ["DFT reaches this structure both by itself and after a learned potential has taken the relaxation's first steps. No distortion of lower symmetry was looked for, except any that an order of spins or orbitals brings, so the crystal may be unstable against one.", "The strongest bonds, judged by their lengths, form separate C₁₂H₂₁O₁₁N and H₂O groups, and the shortest contact between those is H–O at 1.61 Å. Between atoms other than H it is O–O at 2.60 Å.", "No moments survive from a start with parallel spins.", "The band gap is indirect, from the zone-boundary point k = (0, 0, 0.5) to the zone-boundary point k = (0, 0.5, 0.5). The least direct gap lies at the zone-boundary point k = (0, 0, 0.5). Here k is in the reciprocal axes of the conventional cell."]}, "run_times": {"relaxation_and_ground_state": ["The learned potential PET-MAD, first guess at the structure, which DFT may not use (51 atoms): 44 s on 4 vCPUs (AMD EPYC).", "r²SCAN+rVV10 single point, 2 runs (51 atoms, 36 k-points, spin-polarised): 18 to 20 s each on 16 vCPUs (AMD EPYC).", "r²SCAN+rVV10 relaxation, 4 runs (51 atoms): from 15 s (18 k-points, 6 steps) to 49 s (36 k-points, 11 steps) on 16 vCPUs (AMD EPYC), summing to 2.0 min.", "r²SCAN+rVV10 single point with band energies, 2 runs (51 atoms, 36 k-points): 18 s (bands at 29 k-points) and 35 s (bands at 105 k-points) on 16 vCPUs (AMD EPYC).", "Together these used 59 vCPU-minutes."]}}